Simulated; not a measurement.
{"formula": "TiOBr", "space_group": "Pmmn", "property": "band gap", "method": {"name": "HSE06, without phonons or spin–orbit coupling", "program": "dft", "known_error": "In our tests on seven magnetic oxides of Ti or V, HSE06's gap was 0.9 to 2.2 eV wider than the measured one."}, "notes": ["Whether the gap is direct is judged in the zone of the magnetic cell, which is twice as large as the crystal's primitive cell and folds its bands.", "HSE06 can hold up moments and open a false gap in a compound that is really a metal, as many with one d electron or a mixed valence are.", "The remaining notes are on the crystal's structure and ground state.", "r²SCAN+U+rVV10 can choose the wrong magnetic order, or give one to a crystal that really has none.", "A U can give moments to a compound with one d electron that really has none, as it does the metal SrVO₃, and VO₂, whose ions really pair."], "values": {"band_gap_eV": 2.2, "gap_type": "indirect", "least_direct_gap_eV": 2.32, "sizes_of_the_largest_moments_within_atomic_spheres_μB": {"Ti": 0.68}}, "measured": ["The measured optical gap is about 2 eV, between 4 and 300 K, by optical transmittance, on a single crystal, taken here to be of the form with space group Pmmn (Rückamp, thesis, 2006).", "A measured optical gap includes the effect of vibrations, which usually narrow it, by as much as 1 eV in the widest gaps. The exciton's binding lowers it too, and only some calculations include that. It can lie above a calculated one where the gap is indirect or forbidden, or where it is read from a Tauc plot, which depends on the kind of transition that is assumed.", "Measured: band gap 1.65 eV.", "Measured: band gap 1.65 eV (bulk)."], "structure": {"origin_choice": 2, "cell": {"a": 3.522, "b": 3.777, "c": 8.504}, "sites": [["Ti", "2a", 0.25, 0.25, 0.1107], ["O", "2b", 0.25, 0.75, 0.0495], ["Br", "2b", 0.25, 0.75, 0.6705]], "relaxed_in": "r²SCAN+U+rVV10 (U = 1.4 eV on Ti)", "starting_structure": "a measured one from the Crystallography Open Database"}, "ground_state": {"method": "r²SCAN+U+rVV10", "program": "dft", "energy_above_hull_meV_per_atom": 0, "band_gap_eV": 1.3, "magnetic_order": "antiferromagnetic"}, "notes_on_the_results": {"notes": ["The remaining notes are on the crystal's structure and ground state.", "The crystal's relaxation began in space group P2_1/m with 12 atoms in the primitive cell, and ended within 0.03 Å of the higher symmetry of space group Pmmn."]}, "run_times": {"this_property": ["HSE06 single point with band energies (12 atoms, 32 k-points, bands at 2 k-points, spin-polarised): 44 s on 16 vCPUs (AMD EPYC)."]}}